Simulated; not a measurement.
{"fragment": "CH2", "formula": "CH2", "covered_by": "dmbd*, 2 in the cell, or 1.3 a nm²", "abbreviations": {"dmbd": "2,3-dimethylbutadiene, C6H10"}, "face": "Ru(0001)", "about": "Part of a network of reactions for the thermal atomic layer deposition of Ru on itself. The slab was cut from the crystal at rev-vdW-DF2's lattice (a = 2.711, c = 4.276 Å), and is 6.4 Å thick, with its lowest 50% of atoms held. In rev-vdW-DF2's tests of this slab with Cl, CO and an adatom, a finer k-mesh than the energies' moved an energy of adsorption by up to 0.01 eV (0.5%), a wider cell (where the site was the same) by 0.01 eV (0.6%), and more held layers by 0.07 eV (3.3%), where the percentages are of those energies' mean size.", "method": "Plane-wave PAW DFT in our DFT code. rev-vdW-DF2 made the structures and vibrations, from starts that learned potentials proposed, and r²SCAN+rVV10, optB88-vdW and RPBE are single points on those structures. optB88-vdW is close kin to rev-vdW-DF2, so their agreement shows little. RPBE has no dispersion, so it binds large fragments too weakly, to the slab and to each other. A star marks what is adsorbed. Energies are electronic, with no zero-point energy unless they say so. PET-MAD ran with D3 dispersion. The slab is Ru100, with its lowest 50 atoms held, in a cell of 1.59 nm² by 25 Å, with a dipole correction. Its k-mesh is 2×2 shifted for structures and 3×3 shifted for energies, which are extrapolated from a Gaussian smearing of 0.2 eV. Each energy had a search for lower electronic states. rev-vdW-DF2's also tested for a magnet, and the other methods have spin only where it found one. In a bond or a structure the slab's atoms are marked (s) and the layer's (l), and z is from the slab's highest atom under the layer alone. Atoms count as bonded within 1.22 times the sum of their covalent radii plus 0.1 Å, and hollows of different stacking aren't told apart. Wavenumbers are with the slab held still, so by the reduced mass the stretch of a bond to one of its atoms is too low, by up to about half where that atom is much the lighter. The layer is held still too, so the stretch of a heavy atom's bond to one of its light atoms can be several times too low. The layer's copies are spectators, and whatever the equation names is added to them. Every structure has that same count, which stay whole on the slab but are arranged anew, and its energy is taken against the layer alone, as its own search arranged it, which needn't be the lowest way. What is added can squeeze the spectators into the rest of a small cell, which can cost more than on a wide face at this coverage. Only a metal atom that is added, bare or in a complex, may bond to spectators, and not if one of its ligands is their like. Any other bond to one counts as another species, and so as another step. Whether such a layer would form, or last at a process's temperature, isn't tested here.", "the_layer_alone_in_rev-vdW-DF2": {"copies_by_their_bonds": {"C to 1 Ru (×2); C to 2 Ru; C to 3 Ru; H to 1 Ru (×2)": 1, "C to 1 Ru (×3); C to 3 Ru": 1}}, "known_errors": ["Against 9 binding energies of H, O and small molecules on Ru, Rh and Ir, derived from measurements, the mean absolute error was 0.33 eV (29% of the mean size) in rev-vdW-DF2, 0.49 (43%) in r²SCAN+rVV10, 0.33 (29%) in optB88-vdW and 0.29 (25%) in RPBE. In rev-vdW-DF2, all of them were too strong. RPBE's error is mostly that of NH₃ and two alkanes, which it binds too weakly or not at all. In rev-vdW-DF2, 7 differences between them of over 0.2 eV (0.61 on average) were 25% off, and 100% had the right sign. So rev-vdW-DF2 missed our pass mark (0.2 eV and 25%, with differences under 50% off and 85% right in sign). Trends between faces are barely tested. No measured case had a halogen, a precursor or a large ligand, or was on Mo or a compound.", "That check is of clean faces. Among spectators only two values were checked, water's binding among O on Ru and CO's barrier to burning among O on Rh (with 0.44 of a layer, against the measured 0.5), and the mean absolute error was 0.18 eV (20% of the mean size) in rev-vdW-DF2, 0.33 (37%) in r²SCAN+rVV10, 0.18 (21%) in optB88-vdW and 0.27 (30%) in RPBE. These are too few for a pass.", "A lower arrangement may exist. A fragment that is no step's reactant has seldom had such a start.", "Of 161 random states and tops on covered faces, a search twice as long from another seed found one lower by over 0.1 eV for 29 (18%), by 1.12 eV at most, and only a higher one for 25. It found one for 1 of the 2 that had none.", "In 14 random cases with no spin in the narrower cells, VASP's r²SCAN+rVV10 gave the saddles' heights over their two ends within 0.008 eV of this program's on average (1.0% of their mean size), and 0.04 eV at worst."], "search": "The learned potential PET-MAD relaxed 73 starts, and then 32 changes to the lowest. Some were set aside, as a spectator broke up (7 starts); it bonded to a spectator (1 start). Another learned potential relaxed the lowest again. DFT relaxed 4 of the proposed structures.", "reaction": "CH4(g) → CH2* + H2(g)", "its_energy_eV": {"covered": {"rev-vdW-DF2": 0.45, "r²SCAN+rVV10": 0.45, "optB88-vdW": 0.62, "RPBE": 0.96, "range": "0.51 eV, 82% of their mean size (0.17 eV without RPBE)", "signs": "agree"}, "clean": {"rev-vdW-DF2": 0.4, "r²SCAN+rVV10": 0.37, "optB88-vdW": 0.51, "RPBE": 0.94}}, "rise_from_the_clean_face_eV": {"rev-vdW-DF2": 0.04, "r²SCAN+rVV10": 0.08, "optB88-vdW": 0.11, "RPBE": 0.02, "range": "0.09 eV, of values near zero (0.07 eV without RPBE)", "signs": "too near zero to tell"}, "in_rev-vdW-DF2": {"bonded": "C to 3 Ru; H to 1 Ru", "bonded_on_the_clean_face": "C to 3 Ru; H to 1 Ru", "bonds_to_the_slab_Å": {"C1–Ru(s)": [2.06, 2.07, 2.15], "H2–Ru(s)": [1.81]}, "own_bonds_Å": {"C1–H2": 1.23, "C1–H3": 1.1}, "bader_charge_e": -0.48, "bader_charges_e": {"C1": -0.52, "H2": -0.03, "H3": 0.07}, "work_function_eV": {"the_layer_alone": 4.05, "with_it": 4.0}, "wavenumbers_cm-1": "313 370 416 502 651 661 1514 1849 2945", "to_the_nearest_spectators_Å": ["H2–H(l) 3.12", "C1–H(l) 4.65"], "structure_Å": "C1 0.00 0.00 1.28; H2 -1.01 -0.60 1.64; H3 0.39 0.23 2.28; Ru(s) -1.44 -0.82 -0.10; Ru(s) 1.33 -0.87 -0.04; Ru(s) -0.11 1.59 -0.04; H(l) -3.04 -2.96 1.77; H(l) -3.19 2.95 2.95"}, "notes": ["Some of the clean face's values are from a cell of another width."], "run_times": ["a search for a fragment's layers with the learned potential PET-MAD (212 atoms): 4,407 s on 16 vCPUs (AMD EPYC).", "anneals by molecular dynamics, and relaxations with a learned potential, and not DFT (132 atoms): 113 s on one shared H100.", "relaxations with a learned potential, and not DFT, 2 runs (132 to 135 atoms): 1 to 3 s each on one shared H100.", "rev-vdW-DF2 relaxation of a slab in our DFT code, 8 runs (132 to 135 atoms): 158 to 789 s each on 16 vCPUs (AMD EPYC, Intel Xeon).", "a run of our DFT code that needed more memory (132 atoms): 815 s on 16 vCPUs (AMD EPYC).", "rev-vdW-DF2 single point on a slab in our DFT code, with a search for lower electronic states (132 atoms): 463 s on 32 vCPUs (AMD EPYC).", "a search for a fragment's poses with the learned potential PET-MAD (103 atoms): 221 s on 16 vCPUs (Intel Xeon).", "a search for a fragment's poses among spectators with the learned potential PET-MAD (135 atoms): 543 s on 16 vCPUs (Intel Xeon).", "r²SCAN+rVV10 single point on a slab in our DFT code, with a search for lower electronic states, 2 runs (132 to 135 atoms): 349 to 761 s each on 16 vCPUs (AMD EPYC, Intel Xeon).", "optB88-vdW single point on a slab in our DFT code, with a search for lower electronic states, 2 runs (132 to 135 atoms): 102 to 345 s each on 16 vCPUs (AMD EPYC, Intel Xeon).", "RPBE single point on a slab in our DFT code, with a search for lower electronic states, 2 runs (132 to 135 atoms): 103 to 131 s each on 16 vCPUs (AMD EPYC).", "rev-vdW-DF2 single point on a slab in our DFT code, with a search for lower electronic states, 2 runs (132 to 135 atoms): 83 to 892 s each on 16 vCPUs (AMD EPYC).", "rev-vdW-DF2 force constants of an adsorbate by finite differences in our DFT code (135 atoms): 983 s on 16 vCPUs (Intel Xeon)."]}